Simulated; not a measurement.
{"formula": "C10H28ClN5O11S", "space_group": "C2", "property": "electric field gradients and quadrupole couplings", "method": {"name": "r²SCAN+rVV10", "program": "dft", "known_error": "In our tests on 74 crystals, 83 quadrupole couplings of various elements lay typically 10% from the measured ones, and within 25% four times in five, though small ones can be far off."}, "notes": ["The gradients are for atoms at rest. Vzz is the tensor's principal value of largest size. A coupling is the size of eQVzz/h, for the isotope's tabulated quadrupole moment Q (Stone, IAEA, INDC(NDS)-0833, 2021). A site's number counts its element's sites in the structure's order.", "Our tests had no ²H, and no ¹⁴N in a molecule. Where water or a CH₃, NH₃ or NH₄ group turns, a measured coupling is an average, and can be far smaller.", "The remaining notes are on the crystal's structure and ground state.", "In a crystal of molecules, the gap in r²SCAN+rVV10 was typically 35 to 45% narrower than by G₀W₀ in our tests."], "caution": "Some of these results are doubtful; see the notes after them.", "values": {"sites": {"C1": {"Vzz_1e21_V_per_m2": 3.92, "asymmetry": 0.72}, "C2": {"Vzz_1e21_V_per_m2": 3.75, "asymmetry": 0.2}, "C3": {"Vzz_1e21_V_per_m2": 1.25, "asymmetry": 0.95}, "C4": {"Vzz_1e21_V_per_m2": 3.36, "asymmetry": 0.38}, "C5": {"Vzz_1e21_V_per_m2": -0.79, "asymmetry": 0.75}, "H1": {"Vzz_1e21_V_per_m2": 1.73, "asymmetry": 0.17, "isotope": "2H", "quadrupole_coupling_size_MHz": 0.12, "highest_NQR_line_MHz": 0.095}, "H2": {"Vzz_1e21_V_per_m2": 2.78, "asymmetry": 0.06, "isotope": "2H", "quadrupole_coupling_size_MHz": 0.192, "highest_NQR_line_MHz": 0.147}, "H3": {"Vzz_1e21_V_per_m2": 2.68, "asymmetry": 0.06, "isotope": "2H", "quadrupole_coupling_size_MHz": 0.185, "highest_NQR_line_MHz": 0.142}, "H4": {"Vzz_1e21_V_per_m2": 2.75, "asymmetry": 0.06, "isotope": "2H", "quadrupole_coupling_size_MHz": 0.19, "highest_NQR_line_MHz": 0.145}, "H5": {"Vzz_1e21_V_per_m2": 2.65, "asymmetry": 0.04, "isotope": "2H", "quadrupole_coupling_size_MHz": 0.183, "highest_NQR_line_MHz": 0.139}, "H6": {"Vzz_1e21_V_per_m2": 2.36, "asymmetry": 0.06, "isotope": "2H", "quadrupole_coupling_size_MHz": 0.163, "highest_NQR_line_MHz": 0.125}, "H7": {"Vzz_1e21_V_per_m2": 3.03, "asymmetry": 0.01, "isotope": "2H", "quadrupole_coupling_size_MHz": 0.209, "highest_NQR_line_MHz": 0.157}, "H8": {"Vzz_1e21_V_per_m2": 2.64, "asymmetry": 0.08, "isotope": "2H", "quadrupole_coupling_size_MHz": 0.182, "highest_NQR_line_MHz": 0.14}, "H9": {"Vzz_1e21_V_per_m2": 2.78, "asymmetry": 0.07, "isotope": "2H", "quadrupole_coupling_size_MHz": 0.192, "highest_NQR_line_MHz": 0.147}, "H10": {"Vzz_1e21_V_per_m2": 2.67, "asymmetry": 0.06, "isotope": "2H", "quadrupole_coupling_size_MHz": 0.185, "highest_NQR_line_MHz": 0.141}, "H11": {"Vzz_1e21_V_per_m2": 2.65, "asymmetry": 0.03, "isotope": "2H", "quadrupole_coupling_size_MHz": 0.183, "highest_NQR_line_MHz": 0.139}, "H12": {"Vzz_1e21_V_per_m2": 2.65, "asymmetry": 0.04, "isotope": "2H", "quadrupole_coupling_size_MHz": 0.183, "highest_NQR_line_MHz": 0.139}, "H13": {"Vzz_1e21_V_per_m2": 2.76, "asymmetry": 0.07, "isotope": "2H", "quadrupole_coupling_size_MHz": 0.19, "highest_NQR_line_MHz": 0.146}, "H14": {"Vzz_1e21_V_per_m2": 2.75, "asymmetry": 0.02, "isotope": "2H", "quadrupole_coupling_size_MHz": 0.19, "highest_NQR_line_MHz": 0.143}, "O1": {"Vzz_1e21_V_per_m2": 21.7, "asymmetry": 0.79, "isotope": "17O", "quadrupole_coupling_size_MHz": 13.4, "highest_NQR_line_MHz": 3.68}, "O2": {"Vzz_1e21_V_per_m2": 11.8, "asymmetry": 0.18, "isotope": "17O", "quadrupole_coupling_size_MHz": 7.32, "highest_NQR_line_MHz": 2.18}, "O3": {"Vzz_1e21_V_per_m2": 13.7, "asymmetry": 0.14, "isotope": "17O", "quadrupole_coupling_size_MHz": 8.45, "highest_NQR_line_MHz": 2.53}, "O4": {"Vzz_1e21_V_per_m2": 21.3, "asymmetry": 0.95, "isotope": "17O", "quadrupole_coupling_size_MHz": 13.2, "highest_NQR_line_MHz": 3.52}, "O5": {"Vzz_1e21_V_per_m2": 13.1, "asymmetry": 0.05, "isotope": "17O", "quadrupole_coupling_size_MHz": 8.13, "highest_NQR_line_MHz": 2.44}, "O6": {"Vzz_1e21_V_per_m2": -14.7, "asymmetry": 0.08, "isotope": "17O", "quadrupole_coupling_size_MHz": 9.09, "highest_NQR_line_MHz": 2.72}, "N1": {"Vzz_1e21_V_per_m2": 0.25, "asymmetry": 0.99, "isotope": "14N", "quadrupole_coupling_size_MHz": 0.122, "highest_NQR_line_MHz": 0.121}, "N2": {"Vzz_1e21_V_per_m2": 2.87, "asymmetry": 0.23, "isotope": "14N", "quadrupole_coupling_size_MHz": 1.42, "highest_NQR_line_MHz": 1.15}, "N3": {"Vzz_1e21_V_per_m2": 1.96, "asymmetry": 0.31, "isotope": "14N", "quadrupole_coupling_size_MHz": 0.969, "highest_NQR_line_MHz": 0.803}, "S": {"Vzz_1e21_V_per_m2": 1.1, "asymmetry": 0.84, "isotope": "33S", "quadrupole_coupling_size_MHz": 1.85, "highest_NQR_line_MHz": 1.03}, "Cl": {"Vzz_1e21_V_per_m2": 2.33, "asymmetry": 0.11, "Vzz_axis": "at 50° to the line to its nearest atom, an H", "isotope": "35Cl", "quadrupole_coupling_size_MHz": 4.6, "highest_NQR_line_MHz": 2.31}}}, "structure": {"cell": {"a": 13.245, "b": 9.379, "c": 8.951, "beta": 122.35}, "sites": [["C", "4c", 0.1471, 0, 0.8166], ["C", "4c", 0.1866, 0.2898, 0.4729], ["C", "4c", 0.1817, 0.2458, 0.7437], ["C", "4c", 0.2036, 0.144, 0.8913], ["C", "4c", 0.2146, 0.1836, 0.6179], ["H", "4c", 0.0003, 0.9052, 0.6582], ["H", "4c", 0.0871, 0.2742, 0.6698], ["H", "4c", 0.0978, 0.3361, 0.4159], ["H", "4c", 0.1163, 0.7045, 0.982], ["H", "4c", 0.1358, 0.5302, 0.0074], ["H", "4c", 0.1459, 0.6113, 0.85], ["H", "4c", 0.1314, 0.1359, 0.2735], ["H", "4c", 0.1639, 0.1894, 0.9604], ["H", "4c", 0.1599, 0.2905, 0.2217], ["H", "4c", 0.1623, 0.0866, 0.5571], ["H", "4c", 0.1905, 0.6552, 0.312], ["H", "4c", 0.2315, 0.3439, 0.8037], ["H", "4c", 0.2516, 0.3764, 0.5229], ["H", "4c", 0.2266, 0.6836, 0.636], ["O", "2a", 0, 0.7941, 0], ["O", "4c", 0.0304, 0.0064, 0.7099], ["O", "4c", 0.0475, 0.7626, 0.4144], ["O", "4c", 0.0967, 0.9939, 0.0868], ["O", "4c", 0.1, 0.582, 0.6325], ["O", "4c", 0.2059, 0.8914, 0.8478], ["N", "2a", 0, 0.9289, 0], ["N", "4c", 0.1667, 0.6217, 0.9794], ["N", "4c", 0.1895, 0.2204, 0.3261], ["S", "2b", 0, 0.6719, 0.5], ["Cl", "2a", 0, 0.3936, 0]], "relaxed_in": "r²SCAN+rVV10", "starting_structure": "a measured one from the Crystallography Open Database"}, "ground_state": {"method": "r²SCAN+rVV10", "program": "dft", "energy_above_hull_meV_per_atom": 177, "magnetic_order": "none"}, "notes_on_the_results": {"notes": ["By Löwdin's projections, Cl's p orbital along the axis of Vzz holds 1.85 electrons, and the two across it 1.92 each on average. These counts move charge from anions to cations, so they compare only between sites with like neighbours, and to about 0.03 electron. In our tests an imbalance of under 0.2 electron followed the gradient poorly.", "Where the asymmetry is near 1, Vzz's sign and axis say little.", "The remaining notes are on the crystal's structure and ground state.", "Its volume ends 6% smaller than in the measured structure from which it began. The calculation leaves out thermal and zero-point expansion."]}, "run_times": {"this_property": ["r²SCAN+rVV10 single point with electric field gradients (56 atoms, 80 k-points): 25 s on 16 vCPUs (AMD EPYC).", "r²SCAN+rVV10 single point (56 atoms, 80 k-points): 23 s on 16 vCPUs (AMD EPYC).", "Together these used 13 vCPU-minutes."]}}